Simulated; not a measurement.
{"step": "AlH2(N(CH3)3)* → AlH2* + N(CH3)3*", "face": "Co(0001)", "about": "Part of a network of reactions for the thermal atomic layer deposition of Co on itself. The slab was cut from the crystal at rev-vdW-DF2's lattice (a = 2.478, c = 4.003 Å), and is 6.0 Å thick, with its lowest 50% of atoms held. It's a magnet in rev-vdW-DF2, with up to 1.7 μB on an atom, and the learned potentials that proposed its structures take no spin. In rev-vdW-DF2's tests of this slab with Cl, CO and an adatom, a finer k-mesh than the energies' moved an energy of adsorption by up to 0.02 eV (1.2%), a wider cell (where the site was the same) by 0.01 eV (0.7%), and more held layers by 0.02 eV (0.9%), where the percentages are of those energies' mean size. r²SCAN+rVV10 makes the clean slab a stronger magnet than rev-vdW-DF2 does (1.80 μB an atom against 1.67), and can stand apart on it: counted from CH₄ and H₂, it puts a C atom 0.67 eV higher, against at most 0.13 on the pure metals without spin.", "method": "Plane-wave PAW DFT in our DFT code. rev-vdW-DF2 made the structures and vibrations, from starts that learned potentials proposed, and r²SCAN+rVV10, optB88-vdW and RPBE are single points on those structures. optB88-vdW is close kin to rev-vdW-DF2, so their agreement shows little, and RPBE has no dispersion, so it binds large fragments too weakly. A star marks what is adsorbed. Each fragment is alone in its cell on a clean face, where a film that grows is crowded and rough. Energies are electronic, with no zero-point energy unless they say so. The slab is Co64, with its lowest 32 atoms held, in a cell of 0.85 nm² by 25 Å, with a dipole correction. Its k-mesh is 2×2 shifted for structures and 3×3 shifted for energies, which are extrapolated from a Gaussian smearing of 0.2 eV. Each energy had a search for lower electronic states. rev-vdW-DF2's also tested for a magnet, and the other methods have spin only where it found one. Wavenumbers are with the slab held still, so by the reduced mass the stretch of a bond to one of its atoms is too low, by up to about half where that atom is much the lighter. Reactants and products are each at their lowest found, and apart, from runs that aren't among those timed here. Atoms count as bonded within 1.22 times the sum of their covalent radii plus 0.1 Å, and hollows of different stacking aren't told apart.", "search": "The learned potential PET-MAD began 36 scans and 80 guesses with the bonds half made, and refined the lowest. Another learned potential climbed from 32 copies of the lowest tops. DFT tried 3 of the lowest paths, and a lower one may exist. Moves between sites and conformers are taken to be faster than the step. One calculator jumped between all these structures, which is the likely cause of any warning on its trajectory's energy.", "known_errors": ["Against 15 barriers of small molecules on Ru, Rh, Ir and NiAl, derived from measurements (three are those of functionals that match molecular beams, one of them RPBE), the mean absolute error was 0.41 eV (46% of the mean size) in rev-vdW-DF2, 0.50 (55%) in r²SCAN+rVV10, 0.35 (39%) in optB88-vdW and 0.16 (18%) in RPBE. On average rev-vdW-DF2 put the 7 from the gas 0.56 eV (77%) too low, the 5 splittings on the surface 0.29 eV (31%) too low and the 3 recombinations 0.28 eV (22%) too high. In rev-vdW-DF2, 29 differences between them of over 0.2 eV (0.87 on average) were 58% off, and 86% had the right sign. So rev-vdW-DF2 missed our pass mark (0.2 eV and 25%, with differences under 50% off and 85% right in sign). RPBE met it. Trends between faces are barely tested. No measured case had a halogen, a precursor or a large ligand, or was on Mo or a silicide.", "In all 26 whole reactions that were checked against tabulated enthalpies (of metal halides, carbonyls and RuO₄), all four methods put the way from the gaseous precursor to the film too far uphill, by a mean 1.6 to 1.9 eV a molecule (47% to 57% of the mean size). Their spread doesn't show this error, and how it's shared among the steps is unknown.", "A random 162 steps were searched again on PET-MAD alone, about three times as hard and from another seed. In rev-vdW-DF2 its top was over 0.1 eV lower (about 14% of a typical barrier) in 24, and that much higher in 11. Only 10 of the lower ones were converged saddles that lead to the products, and those were at most 0.5 eV lower.", "As a test of the program alone, VASP made r²SCAN+rVV10 single points on the same structures for 1099 steps of smaller fragments without spin. Its barriers differed from our DFT code's by a mean 0.004 eV (0.6% of their mean size), and by at most 0.03."], "outcome": "On the lowest proposed path DFT couldn't converge this step's saddle, so the barrier is only an estimate, which may be too high or too low. The top is no stationary point: DFT relaxed it with its reacting coordinates held where PET-MAD's path was highest, and with springs on any other bond within the adsorbate that was about to part. Its distances from the slab were held too, as a first relaxation slid away from that point or was otherwise unsound. ", "in_rev-vdW-DF2": {"apart": {"AlH2(N(CH3)3)*": "Al to 3 Co; H to 1 Co (×2)", "N(CH3)3*": "N to 1 Co"}, "at_the_top": {"bonds_to_the_slab_Å": {"Al1–Co(s)": [2.26, 2.27, 2.62, 2.9], "H15–Co(s)": [1.7, 1.82, 1.84], "H16–Co(s)": [1.62]}, "own_bonds_Å": {"C2–N6": 1.45, "N6–C7": 1.45, "N6–C11": 1.46, "Al1–H15": 1.9, "Al1–H16": 1.9}, "bader_charge_e": 0.28, "bader_charges_e": {"Al1": 1.17, "C2": 0.31, "N6": -0.97, "C7": 0.33, "C11": 0.31}, "work_function_eV": {"clean": 5.21, "with_it": 3.96}, "d_band_centre_of_the_bonded_atoms_when_clean_eV": -1.39, "moment_of_the_cell_μB": {"clean": 106.89, "with_it": 105.48}, "largest_move_of_a_slab_atom_Å": 0.12, "wavenumbers_cm-1": "18 48 63 70 96 124 132 213 271 301 303 317 367 401 413 420 617 687 818 949 1008 1017 1026 1045 1068 1073 1152 1245 1258 1362 1363 1374 1395 1396 1417 1429 1431 1449 1454 2780 2791 2823 2826 2832 2947 2990 2997 2998", "structure_Å": "Al1 0.00 0.00 1.82; C2 1.25 4.25 2.93; H3 2.14 3.60 2.80; H4 1.38 4.86 3.85; H5 1.22 4.97 2.08; N6 0.04 3.45 2.95; C7 0.04 2.53 4.08; H8 0.08 3.07 5.05; H9 0.92 1.87 4.02; H10 -0.87 1.91 4.06; C11 -1.15 4.29 2.97; H12 -2.06 3.67 2.89; H13 -1.13 5.00 2.12; H14 -1.22 4.91 3.89; H15 1.33 -1.14 1.09; H16 1.24 1.32 1.21; Co(s) -1.28 0.20 -0.05; Co(s) 0.07 -1.94 0.06; Co(s) 1.40 0.20 0.05; Co(s) 0.06 2.34 0.11; Co(s) 2.57 -1.96 0.00"}}, "notes": ["AlH2* has no energy, as it relaxed to AlH* + H*.", "Past the top further bonds part, to give Al* + N(CH3)3* + 2 H*, so the path doesn't end at the equation's products, and any backward rate follows only from detailed balance."], "run_times": ["a search for a fragment's poses with the learned potential PET-MAD (80 atoms): 790 s on 16 vCPUs (AMD EPYC).", "a search for a step's saddles with the learned potential PET-MAD (80 atoms): 4,018 s on 16 vCPUs (Intel Xeon).", "rev-vdW-DF2 search for a saddle and its ends in our DFT code, with the learned potential PET-MAD choosing the steps (80 atoms): 12,279 s on 16 vCPUs (Intel Xeon).", "rev-vdW-DF2 relaxation of a slab in our DFT code (64 atoms): 82 s on 16 vCPUs (Intel Xeon).", "rev-vdW-DF2 single point on a slab in our DFT code, with a search for lower electronic states, 3 runs (64 to 80 atoms): 125 to 431 s each on 16 vCPUs (AMD EPYC, Intel Xeon).", "r²SCAN+rVV10 single point on a slab in our DFT code, with a search for lower electronic states, 2 runs (64 to 80 atoms): 301 to 479 s each on 16 vCPUs (AMD EPYC).", "optB88-vdW single point on a slab in our DFT code, with a search for lower electronic states, 2 runs (64 to 80 atoms): 136 to 384 s each on 16 vCPUs (AMD EPYC, Intel Xeon).", "RPBE single point on a slab in our DFT code, with a search for lower electronic states, 2 runs (64 to 80 atoms): 103 to 362 s each on 16 vCPUs (AMD EPYC, Intel Xeon).", "searches for saddles and their ends with a learned potential, and not DFT (80 atoms): 36 s on one shared H100.", "rev-vdW-DF2 relaxation of a held top in our DFT code, with the learned potential PET-MAD choosing the steps (80 atoms): 194 s on 16 vCPUs (AMD EPYC).", "rev-vdW-DF2 force constants of an adsorbate by finite differences in our DFT code, 3 runs (80 atoms): 577 to 1,125 s each on 16 vCPUs (AMD EPYC)."]}